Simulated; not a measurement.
{"formula": "BaHfSe3", "space_group": "Cmcm", "property": "orbital make-up of the electronic states", "method": {"name": "r²SCAN+rVV10, with Löwdin's projections of the states", "program": "our DFT code", "known_error": "In our tests on 61 crystals, our DFT code and VASP agreed within 0.05 eV on a centre and 1 point on a share nine times in ten, but another choice of orbitals often changes a share by 10 to 60% of itself, and typically moves a centre by 0.1 eV, or by 0.3 for an early metal's d and 0.7 for a metal's p."}, "notes": ["Our DFT code projects the states on free atoms' orbitals, made orthogonal by Löwdin's method, and our own script averages over energy, so counts and shares are approximate.", "A shell's centre is the mean energy of the middle 80% of its filled states, over all its element's atoms, and its marks are the means around their 10% and 90% points. Its count includes its share of the bonds, so a formally empty shell has one too.", "Energies are from the valence-band top, and states are counted down to −17 eV. A shell may have gaps between its marks, so its centre is a mean and needn't be a level. Weight in a distant band can pull a mark far out, and the centre too.", "The shares of the highest filled and the lowest empty state are means over any states that are degenerate with them. Those within 0.3 eV can differ, since a flatter band nearby can outweigh that state.", "The rest of the states lies in shells that aren't named, such as most elements' outer s, or in no orbital, as between the atoms. Most metals' empty p shells aren't projected on, so their neighbours' counts and shares take in part of that weight.", "The empty d shell of Ba is projected on for the shares, and not for the counts.", "The d shell of Ba is wide enough to take in part of the neighbours' states, so its weight in the filled states can be too high.", "These states are calculated without spin–orbit coupling, which would split Ba 5p, Hf 5d and Se 4p."], "caution": "The crystal's structure or ground state is in some doubt; see the notes after the results.", "values": {"filled_shells": {"Ba 5p": {"electrons_per_atom": 6.0, "centre_eV": -12.87, "lower_mark_eV": -13.4, "upper_mark_eV": -12.0}, "Hf 5d": {"electrons_per_atom": 2.8, "centre_eV": null, "lower_mark_eV": null, "upper_mark_eV": -1.5}, "Se 4p": {"electrons_per_atom": 4.9, "centre_eV": -2.26, "lower_mark_eV": -4.2, "upper_mark_eV": -0.6}}, "shares_within_0.3_eV_of_the_valence_band_top_percent": {"Se 4p": 92, "Ba 5d": 5, "Hf 5d": 1, "the rest": 2}, "shares_within_0.3_eV_of_the_conduction_band_bottom_percent": {"Hf 5d": 84, "Ba 5d": 8, "Se 4p": 5, "the rest": 3}, "shares_of_the_highest_filled_state_percent": {"Se 4p": 93, "Ba 5d": 6, "the rest": 1}, "shares_of_the_lowest_empty_state_percent": {"Hf 5d": 89, "Ba 5d": 7, "the rest": 3}}, "structure": {"cell": {"a": 5.17, "b": 21.628, "c": 5.225}, "sites": [["Ba", "4c", 0, 0.1603, 0.25], ["Hf", "4c", 0, 0.4277, 0.25], ["Se", "4c", 0, 0.31, 0.25], ["Se", "4c", 0, 0.5588, 0.25], ["Se", "4c", 0, 0.9352, 0.25]], "relaxed_in": "r²SCAN+rVV10", "starting_structure": "a calculated one from the Alexandria database"}, "ground_state": {"method": "r²SCAN+rVV10", "program": "our DFT code", "energy_above_hull_meV_per_atom": 100, "magnetic_order": "none"}, "repeats": [{"of": "the analysis of the shells", "report": ["Where the record gives no value, any figure that this repeat has for it isn't a value either.", "Our own script projected VASP's r²SCAN+rVV10 states of our DFT code's structure on free atoms' orbitals, made orthogonal by Löwdin's method, so counts and shares are approximate.", "Filled states per atom, of the shells that this analysis covers, with their centre, and in brackets their mean energies around the 10% and the 90% mark: Ba 5p, 6.0 electrons at −12.86 eV (−13.40 to −11.96); Hf 5d, 2.8 electrons at −3.61 eV (−10.83 to −1.55); Se 4p, 4.9 electrons at −2.26 eV (−4.20 to −0.59).", "Energies are from the valence-band top, and states are counted down to −17 eV. A shell may have gaps between its marks, and a little weight in a distant band can pull either one far out.", "The highest energy at which Ba 5p holds most of the states is −12.60 eV, with no empty range between that and the next filled states."]}, {"of": "the analysis of the band edges", "report": ["Where the record gives no value, any figure that this repeat has for it isn't a value either.", "Our own script projected VASP's r²SCAN+rVV10 states of our DFT code's structure on free atoms' orbitals, made orthogonal by Löwdin's method, so counts and shares are approximate.", "States within 0.3 eV of the valence-band top: 92% Se 4p, 5% Ba 5d and 1% Hf 5d. The highest filled state itself is 93% Se 4p and 6% Ba 5d. The d shell of Ba is wide enough to take in part of its neighbours' states, so its share can be too high.", "States within 0.3 eV of the conduction-band bottom: 84% Hf 5d, 7% Ba 5d, 5% Se 4p and 3% in other orbitals. The lowest empty state itself is 90% Hf 5d, 7% Ba 5d and 3% in other orbitals.", "The analysis covers only Ba 5d, Hf 5d and Se 4p, so any other shell, such as the s of Ba and Hf, counts among the other orbitals, however large its part."]}], "notes_on_the_results": {"notes": ["Part of Hf 5d lies far down, among the s bands, which pull its lower mark down to −10.9 eV, and can pull its centre too, which comes out at −3.63 eV, so neither is given as a value.", "The highest energy at which Ba 5p holds most of the states is −12.83 eV, with no empty range between that and the next filled states.", "The remaining notes are on the crystal's structure and ground state.", "The crystal lies 100 meV per atom above another structure of this formula, one from our own calculations in space group Pnma.", "At its size, the gap in r²SCAN+rVV10 is typically 20 to 40% too narrow, by our tests, and can be under half the real one."]}, "run_times": {"this_property": ["Our DFT code, r²SCAN+rVV10 single point with density of states, 2 runs (10 atoms, 6×6×6 k-mesh, 11×11×11 k-mesh for the density of states): 63 to 64 s each on 16 vCPUs (Intel Xeon).", "Of these, the runs added for the analysis of the shells (methods run: r²SCAN+rVV10) used 17 vCPU-minutes.", "Of these, the runs added for the analysis of the band edges (methods run: r²SCAN+rVV10) used 17 vCPU-minutes.", "A calculation may also rest on runs that weren't added for it."]}}